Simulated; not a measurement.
{"formula": "Sc2TeSe", "space_group": "R-3m", "property": "optical response and colour of a metal", "method": {"name": "r²SCAN", "program": "dft", "known_error": "In our tests on 21 metals, its reflectance near 633 nm missed the measured one by 4 percentage points in the median, but by 19 to 28 in copper, TiN and AuAl₂, and in an earlier test by 38 in VN."}, "notes": ["The spectrum is that of independent particles, without local fields or spin–orbit coupling. The free electrons' damping isn't calculated, but taken as 0.1 eV. The transitions between bands are smeared by 0.1 eV, and their lifetimes, which would smooth peaks and dips, are left out.", "A reflectance is a flat surface's at normal incidence, and the colour is that of its mirror reflection in daylight. They and ε are means over polarisations. The film is free-standing and has that mean ε, and the sunlight is AM1.5G. The sphere is far smaller than the wavelength, and a value for a range is a mean over photon energy. The dip is the lowest clear local minimum from 390 to 750 nm, and its place is only rough.", "The lowest plasmon is taken as the first energy at which ε₁ rises through zero with an ε₂ under 2, or under 5 if that zero is sharp. The strongest peak of energy loss can lie far higher. Over 8 eV ε₁ often grazes zero, so the plasmon can be many eV wide, and another zero could have counted. Its energy hasn't been tested against measurement."], "caution": "The crystal's structure or ground state is in some doubt; see the notes after the results.", "values": {"unscreened_plasma_energy_of_free_electrons_eV": 2.99, "least_unscreened_plasma_energy_over_polarisations_eV": 1.76, "polarisation_of_plasmon_and_onset": "across c", "lowest_plasmon_eV": 17.47, "interband_onset_eV": null, "reflectance_percent": {"450 nm": 21, "550 nm": 28, "633 nm": 46, "650 nm": 49}, "permittivity_at_633_nm": {"ε1": -3.0, "ε2": 7.0}, "dip_in_reflectance": {"wavelength_nm": 480, "reflectance_percent": 20}, "interband_ε2": {"0.5 eV": 54, "0.75 eV": 16, "1 eV": 10, "1.25 eV": 12, "1.5 eV": 18, "2 eV": 6.4, "3 eV": 4.3, "5 eV": 7.8}, "plasmonic_quality_−ε1/ε2_at_633_nm": 0.43, "colour_CIELAB": {"L*": 62, "a*": 14, "b*": 16, "C*": 21}, "sunlight_absorbed_by_an_opaque_piece_percent": 52, "daylight_through_a_10_nm_film_percent": 60, "width_of_hyperbolic_range_eV": 0.67, "absorption_of_a_small_sphere_in_water_um2_per_um3": {"400 to 700 nm": 23, "700 to 1350 nm": 11}, "mean_interband_ε2_from_800_to_2500_nm": 17}, "structure": {"cell": {"a": 4.001, "c": 19.777}, "sites": [["Sc", "6c", 0, 0, 0.2366], ["Te", "3a", 0, 0, 0], ["Se", "3b", 0, 0, 0.5]], "relaxed_in": "r²SCAN", "starting_structure": "a calculated one from the Alexandria database"}, "ground_state": {"method": "r²SCAN", "program": "dft", "energy_above_hull_meV_per_atom": 58, "magnetic_order": "none"}, "notes_on_the_results": {"notes": ["The free electrons' plasma energy is 2.99 eV (3.4 across c and 1.8 along c). The plasmon is given for light polarised across c, where the crystal conducts best. That polarisation's ε₁ first rises through zero at 2.16 eV, but with an ε₂ of 4.1 that is too damped to count as a plasmon. With such a loss a zero counts only if its width is under a fifth of its energy, and this one's width is 1.01 eV. The lowest zero that is sharp, or has little loss, is the plasmon at 17.47 eV.", "Up to 8 eV, the mean ε₂ of the transitions between bands has local peaks of 19 at 1.5 eV and 8.6 at 4.2 eV. For light polarised across c, the ε₂ of the transitions between bands is already over 1 at 0.3 eV, the lowest energy that is looked at, so no onset is given. A clear window, in which it stays under 1 just above the plasmon, is looked for only where the plasmon lies under 5 eV.", "At 633 nm, by axis, ε is −1.8 + 5.2i across c and −5.4 + 11i along c. Depending on the polarisation, it reflects 41% across c and 56% along c, a contrast of 15 points.", "Between 0.5 and 5 eV, a small sphere of it in water absorbs with its most prominent peak at 2.08 eV, where its cross-section for each volume is 33 μm² per μm³ and ε is −0.72 + 4.4i for the polarisation that absorbs most. By 5 eV that cross-section has risen further, to 45. The sphere's plasmon needs ε₁ near −3.5 and a small ε₂.", "From 0.54 eV to 1.21 eV the crystal is hyperbolic: ε₁ is negative for one polarisation and positive for another, and in both larger in size than ε₂. The loss matters least at 0.78 eV, where ε is −38 + 19i across c and 19 + 9.6i along c. Its lower end is set by the positive ε₁, and just beyond it ε is 10 + 10i along c. Its upper end is set by the negative ε₁, and just beyond it ε is −8.3 + 8.4i across c.", "The remaining notes are on the crystal's structure and ground state.", "The crystal lies 58 meV per atom above another structure of this formula, one built by analogy with a form of Sc₂CTe, in space group P6_3/mmc."]}, "run_times": {"this_property": ["r²SCAN single point with independent-particle optics (4 atoms, 864 k-points, 65 bands, k·p interpolation between the k-points): 40 s on 4 vCPUs (AMD EPYC)."]}}